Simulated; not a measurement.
{"formula": "NiPd2Te2", "space_group": "Ibam", "property": "Raman spectrum", "method": {"name": "harmonic modes at Γ, from force constants by perturbation theory in r²SCAN", "program": "The DFT code, with our own scripts for the modes and their symmetries", "known_error": "In our tests on 8 metals, half of 23 measured Raman lines were met within 2.1%, but three were 13 to 15% off."}, "notes": ["Only a few kinds of bond are examined in naming a mode's motion, so it may also stretch others.", "The lines' areas aren't calculated.", "The k-points can move a metal's low modes far: in our tests a denser mesh raised one by half in one metal, and made a large imaginary one real in another.", "The values leave out spin–orbit coupling."], "caution": "Some of these results are doubtful; see the notes after them.", "values": {"lines_allowed_by_symmetry": 15, "strongest_line_cm-1": null, "strongest_line_percent_of_area": null, "strongest_line_efficiency_1e-9_per_cm_per_sr": null, "total_efficiency_1e-9_per_cm_per_sr": null, "lines": [{"frequency_cm-1": 62, "symmetry": "B1g", "kinetic_energy_and_motion": "Pd 52%, Te 48%"}, {"frequency_cm-1": 67, "symmetry": "B3g", "kinetic_energy_and_motion": "Pd 60%, Te 37%"}, {"frequency_cm-1": 89, "symmetry": "Ag", "kinetic_energy_and_motion": "Pd 83%, Te 17%; stretches Pd–Te"}, {"frequency_cm-1": 90, "symmetry": "B2g", "kinetic_energy_and_motion": "Pd 57%, Te 40%"}, {"frequency_cm-1": 99, "symmetry": "B1g", "kinetic_energy_and_motion": "Te 85%"}, {"frequency_cm-1": 106, "symmetry": "Ag", "kinetic_energy_and_motion": "Pd 77%, Te 23%"}, {"frequency_cm-1": 112, "symmetry": "B1g", "kinetic_energy_and_motion": "Pd 89%"}, {"frequency_cm-1": 116, "symmetry": "B3g", "kinetic_energy_and_motion": "Pd 34%, Ni 33%, Te 33%; stretches Pd–Te"}, {"frequency_cm-1": 144, "symmetry": "B2g", "kinetic_energy_and_motion": "Te 39%, Pd 39%, Ni 23%; stretches Pd–Te"}, {"frequency_cm-1": 153, "symmetry": "Ag", "kinetic_energy_and_motion": "Te 70%, Pd 30%; stretches Pd–Te"}, {"frequency_cm-1": 154, "symmetry": "B1g", "kinetic_energy_and_motion": "Pd 51%, Te 47%; stretches Pd–Te"}, {"frequency_cm-1": 172, "symmetry": "B3g", "kinetic_energy_and_motion": "Ni 64%, Te 30%; stretches Ni–Te"}, {"frequency_cm-1": 176, "symmetry": "Ag", "kinetic_energy_and_motion": "Te 90%"}, {"frequency_cm-1": 187, "symmetry": "B2g", "kinetic_energy_and_motion": "Ni 75%, Te 21%; stretches Ni–Te"}, {"frequency_cm-1": 261, "symmetry": "B1g", "kinetic_energy_and_motion": "Ni 89%; stretches Ni–Te"}], "optical_modes_by_where_symmetry_allows_them": {"Raman": "4Ag + 5B1g + 3B2g + 3B3g", "infrared": "2B1u + 4B2u + 4B3u", "neither Raman nor infrared": "2Au"}}, "structure": {"cell": {"a": 6.36, "b": 11.462, "c": 5.123}, "sites": [["Ni", "4a", 0, 0, 0.25], ["Pd", "8j", 0.132, 0.3953, 0], ["Te", "8j", 0.2213, 0.1441, 0]], "relaxed_in": "r²SCAN", "starting_structure": "a calculated one from the Materials Project"}, "ground_state": {"method": "r²SCAN", "program": "dft", "energy_above_hull_meV_per_atom": 21, "magnetic_order": "none"}, "notes_on_the_results": {"notes": ["In r²SCAN the crystal has no gap, so any laser would be in resonance.", "A separate calculation of its harmonic spectrum, by frozen waves, found no imaginary mode at its own wavevectors."]}, "run_times": {"this_property": ["r²SCAN DFPT Γ-point phonons with their ground state (10 atoms, 576 k-points): 32 min on 16 vCPUs (AMD EPYC)."]}}